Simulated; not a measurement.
{"formula": "Ce3CuGeS7", "space_group": "P6_3", "property": "surface energy and band edges", "of": {"face": "(1 0 -1 0)", "termination": "S, with S at 0.55 Å and Ce at 1.07 Å beneath it as cut"}, "method": {"name": "r²SCAN on a slab", "program": "dft", "known_error": "We haven't tested such a face's values against measurement."}, "notes": ["The slab was started in the crystal's magnetic order, and no other was tried at the face.", "Its f electrons can settle in other orbitals than the crystal's, which isn't checked directly. In our tests that moved a metal's surface energy by about 0.1 J/m², and made an oxide's far too high.", "The surface stress is rough: in our test on one face of a metal, it went from 0.8 to 1.9 N/m with the mesh and the thickness.", "The moments are sizes, for each element's outermost atoms, however deep those lie. Each is within a sphere whose radius is about 0.4 of its atom's shortest bond, so a change in that bond at the face changes the value by that alone.", "The cut breaks 13.2 Ce–S (2.91 to 3.08 Å) bonds per nm², for the two new faces together.", "The slab's atoms weren't shaken in DFT, so any distortion that orders the orbitals at the face may have been missed. In our tests with a U on six faces whose ions have a choice of orbitals, shaking lowered two surface energies, by 12 and 23%.", "The remaining notes are on the crystal's structure and ground state.", "r²SCAN leaves the 4f electron of trivalent Ce at the Fermi level, which can make an insulator a metal. A partly filled 4f shell has several states in r²SCAN, and a calculation can end in one that is up to 0.1 eV per atom above the lowest.", "r²SCAN can choose the wrong magnetic order, or give one to a crystal that really has none."], "caution": "Some of these results are doubtful; see the notes after them.", "structure": {"cell": {"a": 10.253, "c": 5.893}, "sites": [["Ce", "6c", 0.1285, 0.3569, 0], ["Cu", "2a", 0, 0, 0.032], ["Ge", "2b", "1/3", "2/3", 0.4169], ["S", "2b", "1/3", "2/3", 0.7883], ["S", "6c", 0.0896, 0.249, 0.5203], ["S", "6c", 0.1057, 0.5836, 0.2678]], "relaxed_in": "r²SCAN", "starting_structure": "a calculated one from the Materials Project", "slab": {"atoms": 48, "thickness_A": 17.8, "surface_cell": {"a": 5.89, "b": 10.25, "gamma": 90.0}}}, "values": {"surface_energy_J_per_m2": 0.63, "ionisation_energy_eV": null, "electron_affinity_eV": null, "highest_filled_level_of_the_slab_below_the_vacuum_eV": 4.59, "tensile_surface_stress_averaged_over_directions_N_per_m": 0.8, "outer_atoms_move_out_from_slab_middle_A": {"S": -0.04}, "moment_within_spheres_of_topmost_atoms_μB": {"Ce": 1.01}, "their_moment_within_spheres_in_the_crystal_μB": {"Ce": 0.99}}, "ground_state": {"method": "r²SCAN", "program": "dft", "energy_above_hull_meV_per_atom": 0, "magnetic_order": "ferromagnetic", "kind_of_order_is_decided_in_this_method": false}, "notes_on_the_results": {"notes": ["Those differ slightly, which adds to the error of any difference between the runs, and can by itself fail a check.", "A thicker slab gave no result, so no band edges are given, and its other values are from one thin slab alone. A run needed more time or memory than it was given.", "The slab is bare and stoichiometric. A learned potential (PET-OMat) chose its cut and starting positions, from which r²SCAN relaxed it. A reconstruction may have been missed.", "The remaining notes are on the crystal's structure and ground state.", "The magnetic order is undecided, since the runs disagree on how the lowest states rank.", "Beside the open 4f shell of trivalent Ce, the gap in r²SCAN usually opens at the 4f levels, and one of this size was typically a third of HSE06's in our tests."]}, "run_times": {"this_property": ["The learned potential PET-OMat, first guess at the structure, which DFT may not use (24 atoms): 7 s on 4 vCPUs (Intel Xeon).", "The learned potential PET-OMat, screening and relaxations of candidate slabs, 5 runs: from 49 s (at most 96 atoms, 1 face) to 4.1 min (at most 96 atoms, 12 faces) on 16 vCPUs, summing to 9.8 min.", "r²SCAN single point, with its SCF unconverged, 2 runs (spin-polarised, cell with vacuum): 22 min (48 atoms, 15 k-points) and 55 min (72 atoms, 9 k-points) on 16 vCPUs (AMD EPYC).", "r²SCAN single point, unfinished, 2 runs (spin-polarised, cell with vacuum): 5.0 h (72 atoms, 9 k-points) and 5.0 h (144 atoms, 6 k-points) on 32 vCPUs (AMD EPYC).", "r²SCAN relaxation in a fixed cell, with its SCF unconverged, 2 runs (12 k-points, spin-polarised, cell with vacuum): 19 min (48 atoms) and 44 min (72 atoms) on 16 vCPUs (AMD EPYC).", "r²SCAN relaxation in a fixed cell (48 atoms, 12 k-points, spin-polarised, cell with vacuum, 6 steps): 1.8 h on 32 vCPUs (AMD EPYC).", "r²SCAN single point (48 atoms, 15 k-points, spin-polarised, cell with vacuum): 42 min on 32 vCPUs (AMD EPYC).", "r²SCAN single point (24 atoms, 60 k-points, spin-polarised): 19 min on 16 vCPUs (AMD EPYC).", "r²SCAN relaxation in a fixed cell, unfinished (72 atoms, 12 k-points, spin-polarised, cell with vacuum): 5.0 h on 32 vCPUs (AMD EPYC).", "r²SCAN single point, 7 runs (spin-polarised): from 2.9 min (24 atoms, 63 k-points) to 71 min (120 atoms, 9 k-points, cell with vacuum) on 16 vCPUs (AMD EPYC), summing to 3.5 h.", "r²SCAN single point, 3 runs (spin-polarised, cell with vacuum): from 63 min (144 atoms, 18 k-points) to 1.9 h (120 atoms, 30 k-points) on 32 vCPUs, summing to 4.1 h.", "r²SCAN single point with band energies (24 atoms, 45 k-points, bands at 1 k-point, spin-polarised): 7.8 min on 16 vCPUs (AMD EPYC).", "r²SCAN single point with band energies (24 atoms, 16 k-points, bands at 1 k-point, spin-polarised): 26 min on 4 vCPUs (AMD EPYC).", "HSE06 single point with band energies (24 atoms, 16 k-points, bands at 2 k-points, spin-polarised): 49 min on 16 vCPUs (AMD EPYC).", "Together these used 811 vCPU-hours.", "These runs were for 6 cuts of its faces together."]}}